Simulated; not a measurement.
{"formula": "Ti3SnO8", "space_group": "P2", "property": "shifts of the vibrations at Γ with pressure", "method": {"name": "harmonic modes at Γ, from force constants by perturbation theory in r²SCAN, in cells with 2% less and more volume, with the shape and atoms relaxed", "program": "The DFT code, with our own scripts for the modes and their slopes", "known_error": "In our tests on 14 insulators without moments, half of 62 measured slopes, all under 10 cm⁻¹ per GPa, were met within 0.4, and nine in ten within 1.1."}, "notes": ["A Grüneisen parameter is −d ln ν/d ln V, and a slope is that times the frequency over the bulk modulus, both at zero pressure and 0 K.", "In our tests, two codes' Grüneisen parameters differed by up to 0.15 for lines above 170 cm⁻¹, and mostly by up to 0.4 for those from 90 to 150, and none under 90 was compared. For a line near 90 cm⁻¹ that pressure softens fast, they were −5.9 and −4.4.", "Polar modes are taken at their transverse frequencies.", "The cell's angles change too, so the axes' changes needn't add up to the volume's.", "The values leave out spin–orbit coupling.", "The remaining notes are on the crystal's structure and ground state.", "The gap in r²SCAN is typically 20 to 30% too narrow, by our tests."], "values": {"highest_mode_slope_cm-1_per_GPa": 4.3, "highest_mode_gruneisen_parameter": 1.16, "least_gruneisen_parameter_of_modes_from_50_cm-1": -0.22, "modes": [{"frequency_cm-1": 135, "symmetry": "B", "allowed_in": "Raman and infrared", "gruneisen_parameter": 5.8, "slope_cm-1_per_GPa": 3.6, "kinetic_energy_and_motion": "Ti 78%, Sn 16%"}, {"frequency_cm-1": 166, "symmetry": "B", "allowed_in": "Raman and infrared", "gruneisen_parameter": 3.4, "slope_cm-1_per_GPa": 2.6, "kinetic_energy_and_motion": "Ti 61%, Sn 26%"}, {"frequency_cm-1": 168, "symmetry": "A", "allowed_in": "Raman and infrared", "gruneisen_parameter": 0.5, "slope_cm-1_per_GPa": 0.4, "kinetic_energy_and_motion": "Ti 51%, Sn 35%"}, {"frequency_cm-1": 194, "symmetry": "B", "allowed_in": "Raman and infrared", "gruneisen_parameter": 0.13, "slope_cm-1_per_GPa": 0.1, "kinetic_energy_and_motion": "O 59%, Sn 30%"}, {"frequency_cm-1": 221, "symmetry": "B", "allowed_in": "Raman and infrared", "gruneisen_parameter": -0.2, "slope_cm-1_per_GPa": -0.2, "kinetic_energy_and_motion": "O 87%"}, {"frequency_cm-1": 233, "symmetry": "B", "allowed_in": "Raman and infrared", "gruneisen_parameter": -0.22, "slope_cm-1_per_GPa": -0.2, "kinetic_energy_and_motion": "O 75%, Ti 19%"}, {"frequency_cm-1": 254, "symmetry": "B", "allowed_in": "Raman and infrared", "gruneisen_parameter": 2.7, "slope_cm-1_per_GPa": 3.2, "kinetic_energy_and_motion": "O 56%, Ti 39%; stretches Ti–O"}, {"frequency_cm-1": 281, "symmetry": "A", "allowed_in": "Raman and infrared", "gruneisen_parameter": 0.55, "slope_cm-1_per_GPa": 0.7, "kinetic_energy_and_motion": "O 44%, Ti 36%, Sn 20%"}, {"frequency_cm-1": 284, "symmetry": "B", "allowed_in": "Raman and infrared", "gruneisen_parameter": 0.56, "slope_cm-1_per_GPa": 0.7, "kinetic_energy_and_motion": "Ti 52%, O 30%, Sn 18%"}, {"frequency_cm-1": 293, "symmetry": "B", "allowed_in": "Raman and infrared", "gruneisen_parameter": 0.49, "slope_cm-1_per_GPa": 0.7, "kinetic_energy_and_motion": "Ti 69%, O 29%"}, {"frequency_cm-1": 309, "symmetry": "A", "allowed_in": "Raman and infrared", "gruneisen_parameter": 1.15, "slope_cm-1_per_GPa": 1.6, "kinetic_energy_and_motion": "O 63%, Ti 36%"}, {"frequency_cm-1": 317, "symmetry": "A", "allowed_in": "Raman and infrared", "gruneisen_parameter": 1.88, "slope_cm-1_per_GPa": 2.8, "kinetic_energy_and_motion": "Ti 53%, O 40%"}, {"frequency_cm-1": 329, "symmetry": "A", "allowed_in": "Raman and infrared", "gruneisen_parameter": 0.29, "slope_cm-1_per_GPa": 0.4, "kinetic_energy_and_motion": "O 67%, Ti 33%"}, {"frequency_cm-1": 338, "symmetry": "B", "allowed_in": "Raman and infrared", "gruneisen_parameter": 0.6, "slope_cm-1_per_GPa": 0.9, "kinetic_energy_and_motion": "O 96%"}, {"frequency_cm-1": 355, "symmetry": "A", "allowed_in": "Raman and infrared", "gruneisen_parameter": 0.38, "slope_cm-1_per_GPa": 0.6, "kinetic_energy_and_motion": "O 81%, Ti 19%"}, {"frequency_cm-1": 372, "symmetry": "B", "allowed_in": "Raman and infrared", "gruneisen_parameter": 3.03, "slope_cm-1_per_GPa": 5.2, "kinetic_energy_and_motion": "O 64%, Ti 30%; stretches Ti–O"}, {"frequency_cm-1": 396, "symmetry": "B", "allowed_in": "Raman and infrared", "gruneisen_parameter": 1.88, "slope_cm-1_per_GPa": 3.4, "kinetic_energy_and_motion": "O 80%, Ti 17%; stretches Ti–O"}, {"frequency_cm-1": 417, "symmetry": "A", "allowed_in": "Raman and infrared", "gruneisen_parameter": 0.73, "slope_cm-1_per_GPa": 1.4, "kinetic_energy_and_motion": "O 98%"}, {"frequency_cm-1": 424, "symmetry": "A", "allowed_in": "Raman and infrared", "gruneisen_parameter": 1.02, "slope_cm-1_per_GPa": 2.0, "kinetic_energy_and_motion": "O 99%; stretches Ti–O"}, {"frequency_cm-1": 435, "symmetry": "B", "allowed_in": "Raman and infrared", "gruneisen_parameter": 1.63, "slope_cm-1_per_GPa": 3.3, "kinetic_energy_and_motion": "O 88%; stretches Ti–O"}, {"frequency_cm-1": 458, "symmetry": "B", "allowed_in": "Raman and infrared", "gruneisen_parameter": 1.27, "slope_cm-1_per_GPa": 2.7, "kinetic_energy_and_motion": "O 47%, Ti 47%"}, {"frequency_cm-1": 467, "symmetry": "A", "allowed_in": "Raman and infrared", "gruneisen_parameter": 1.32, "slope_cm-1_per_GPa": 2.9, "kinetic_energy_and_motion": "O 94%; stretches Ti–O"}, {"frequency_cm-1": 478, "symmetry": "B", "allowed_in": "Raman and infrared", "gruneisen_parameter": 1.72, "slope_cm-1_per_GPa": 3.8, "kinetic_energy_and_motion": "O 76%, Ti 16%"}, {"frequency_cm-1": 495, "symmetry": "B", "allowed_in": "Raman and infrared", "gruneisen_parameter": 2.28, "slope_cm-1_per_GPa": 5.2, "kinetic_energy_and_motion": "O 83%, Ti 16%; stretches Ti–O"}, {"frequency_cm-1": 495, "symmetry": "A", "allowed_in": "Raman and infrared", "gruneisen_parameter": 2.07, "slope_cm-1_per_GPa": 4.7, "kinetic_energy_and_motion": "O 96%; stretches Ti–O"}, {"frequency_cm-1": 518, "symmetry": "A", "allowed_in": "Raman and infrared", "gruneisen_parameter": 1.28, "slope_cm-1_per_GPa": 3.1, "kinetic_energy_and_motion": "O 84%, Ti 15%; stretches Ti–O"}, {"frequency_cm-1": 521, "symmetry": "B", "allowed_in": "Raman and infrared", "gruneisen_parameter": 1.8, "slope_cm-1_per_GPa": 4.3, "kinetic_energy_and_motion": "O 72%, Ti 25%; stretches Ti–O"}, {"frequency_cm-1": 602, "symmetry": "A", "allowed_in": "Raman and infrared", "gruneisen_parameter": 1.76, "slope_cm-1_per_GPa": 4.9, "kinetic_energy_and_motion": "O 94%; stretches Ti–O"}, {"frequency_cm-1": 639, "symmetry": "A", "allowed_in": "Raman and infrared", "gruneisen_parameter": 1.67, "slope_cm-1_per_GPa": 4.9, "kinetic_energy_and_motion": "O 99%; stretches Ti–O"}, {"frequency_cm-1": 645, "symmetry": "B", "allowed_in": "Raman and infrared", "gruneisen_parameter": 1.95, "slope_cm-1_per_GPa": 5.8, "kinetic_energy_and_motion": "O 94%; stretches Ti–O"}, {"frequency_cm-1": 659, "symmetry": "B", "allowed_in": "Raman and infrared", "gruneisen_parameter": 1.3, "slope_cm-1_per_GPa": 4.0, "kinetic_energy_and_motion": "O 79%, Ti 20%; stretches Ti–O"}, {"frequency_cm-1": 703, "symmetry": "A", "allowed_in": "Raman and infrared", "gruneisen_parameter": 1.1, "slope_cm-1_per_GPa": 3.5, "kinetic_energy_and_motion": "O 100%; stretches Ti–O"}, {"frequency_cm-1": 804, "symmetry": "A", "allowed_in": "Raman and infrared", "gruneisen_parameter": 1.16, "slope_cm-1_per_GPa": 4.3, "kinetic_energy_and_motion": "O 95%; stretches Ti–O"}], "bulk_modulus_GPa": 217, "percent_change_of_axes_for_1_percent_of_volume": {"a": 0.3, "b": 0.42, "c": 0.28}}, "structure": {"cell": {"a": 4.599, "b": 5.589, "c": 4.97, "beta": 90.49}, "sites": [["Ti", "1a", 0, 0, 0], ["Ti", "1b", 0, 0.658, 0.5], ["Ti", "1c", 0.5, 0.5131, 0], ["Sn", "1d", 0.5, 0.1578, 0.5], ["O", "2e", 0.2188, 0.9296, 0.6772], ["O", "2e", 0.2324, 0.7054, 0.175], ["O", "2e", 0.2651, 0.2091, 0.155], ["O", "2e", 0.2694, 0.4453, 0.6739]], "relaxed_in": "r²SCAN", "starting_structure": "a calculated one from the Alexandria database"}, "ground_state": {"method": "r²SCAN", "program": "dft", "energy_above_hull_meV_per_atom": 23, "magnetic_order": "none"}, "notes_on_the_results": {"notes": ["A separate calculation of its harmonic spectrum, by frozen waves, found no imaginary mode at its own wavevectors."]}, "run_times": {"this_property": ["r²SCAN relaxation in a fixed cell, 7 runs (12 atoms, 300 k-points): from 11 s (1 step) to 26 s (5 steps) on 16 vCPUs (AMD EPYC), summing to 2.2 min.", "r²SCAN DFPT Γ-point phonons with their ground state, 3 runs (12 atoms, 72 k-points): 20 to 28 s each on 16 vCPUs (AMD EPYC), summing to 70 s.", "Together these used 55 vCPU-minutes."]}}